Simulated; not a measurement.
{"title": "Surface group's replacement, on hydroxylated bixbyite Y₂O₃(111), with 3.1 bridging OH per nm²: H₂O₂ replaces a surface OH with OOH, releasing H₂O", "sort": "surface group's replacement", "process": "Steps of this sort occur in a surface's treatment before or during atomic layer deposition. These molecules and this surface are one of many combinations that were calculated for comparison, and need not be a working process.", "equation": "OH* + H₂O₂ → OOH* + H₂O", "notation": "A star marks what is bound to the surface.", "surface": "hydroxylated bixbyite Y₂O₃(111), with 3.1 bridging OH per nm²", "molecules": ["H₂O₂, hydrogen peroxide", "H₂O, water"], "series": [{"series": "on several surfaces: H₂O₂ replaces a surface OH with OOH, releasing H₂O", "what_changes": "the surface", "here": "hydroxylated bixbyite Y₂O₃(111), with 3.1 bridging OH per nm²"}, {"series": "on hydroxylated bixbyite Y₂O₃(111), with 3.1 bridging OH per nm²: HY replaces a surface OH with Y, releasing H₂O", "what_changes": "the molecule HY", "here": "H₂O₂"}], "method": {"slab": "The slab was cut from the bulk crystal, with 3 trilayers, of which the lowest is held. Water was split on it, at places that were sought with the learned potential PET-MAD and ranked in r²SCAN+rVV10. Its back has the same ending, which is held too. The cell has r²SCAN+rVV10's own lattice constants. For this record DFT relaxed all but the 49 held atoms of the slab's 138 (Y₄₈H₁₂O₇₈), in a periodic cell of 14.97 by 14.97 Å at 120° (1.94 nm²) that is 25 Å high. Any DFT that went into making the slab beforehand, as for its lattice constants, was done in our DFT code, another plane-wave PAW code.", "dft": "Plane-wave PAW DFT in VASP 6.6.1, with a cutoff of 500 eV, the Γ point alone, Gaussian smearing of 0.01 eV and a dipole correction. Each gas is one molecule in a box, at the same cutoff. The PAW datasets are VASP's H_GW, O_GW_new and Y_sv, whose projectors are applied in real space on slabs. Structures were converged on r²SCAN+rVV10's own forces, to 0.03 eV/Å unless a doubt says otherwise, by our optimiser, in which a learned potential only chooses the next point. Each energy is then a single point from a fresh start, with its total moment held at a whole number. Where a closed shell on a slab had orbitals that polarise easily, or a narrow gap, a start with opposed moments was tried too, and a triplet if that won, if the gap was narrow or, in r²SCAN+rVV10, if one atom had filled and empty levels close together. A molecule with a small gap was tried at other total moments. Other methods began from r²SCAN+rVV10's moments, and on a slab kept an open shell's total. The lowest state is given, and that search can miss a lower one. The values in HSE06-D3(BJ), rev-vdW-DF2 and RPBE are such single points on r²SCAN+rVV10's structures, and not those methods' own minima or saddles. RPBE has no dispersion term, so can put a state that dispersion binds, as it does a large adsorbed molecule, far too high. Short launches in RPBE start each run, seed its spins, and print the charges of r²SCAN+rVV10's orbitals, which they then hold still. Their energies and forces, of which VASP can warn, aren't used.", "search": "Paths were searched with the potential PET-MAD (PET-MAD-S 1.6, learned from r²SCAN without spin), with D3(BJ) added. From 3 choices of reacting atoms it relaxed 224 poses with the bonds half made, tried to climb from 33 of them to saddles, and drove the bonds from 20 other starts, and found 7 paths, repeats included. A second learned potential made 178 further searches for saddles and relaxed 200 poses of the adsorbed gas. The path that is given began as the second potential's proposal. 3 of the lowest paths were then tried in DFT. The record gives one that runs downhill from the gas if there is one, and otherwise the lowest, preferring those without side reactions. Each saddle has a negative curvature in DFT, and was followed down on both sides. A lower path, or another reaction altogether, may exist. Any barrier between the gas and the path's start wasn't searched for in DFT.", "zero_point_terms": "They are harmonic, from the vibrations of 20 atoms at and around the reacting bonds, with all the others held. Each is for r²SCAN+rVV10's own states, and needn't suit a method whose value is between others. None is given for a value whose free molecule isn't wholly among those atoms. DFT's are from central differences of 0.03 Å, which soften the turning of an X–H, so that a free H₂'s or HF's reads up to about 200i cm⁻¹. "}, "known_errors": ["This sort of step hasn't been checked against measurements. Where 17 of our saddles' energies from the gas were set against experiments, mostly for small molecules on silicon and metals, r²SCAN+rVV10 was off by 0.38 eV on average (70% of their mean size), and too low in 16. On the same structures the error was 0.30 eV (55%) in rev-vdW-DF2, 0.28 eV (51%) in RPBE. These checks, and any counts of repeated searches, are from calculations in our DFT code, another code. On our DFT code's structures for 81 cases, VASP's barriers and energies differed from that code's by a mean 0.016 eV in r²SCAN+rVV10 (1.4% of their mean size), by 0.009 eV or less in HSE06-D3(BJ) and RPBE (under 1%), and by 0.031 eV in rev-vdW-DF2 (3%). In the 38 quickest of 64 cases that were repeated whole, r²SCAN+rVV10's values differed by a median 0.013 eV (1%). But three of those searches ended with another path or site, and had values up to fourfold, or 1.5 eV, apart.", "In 97 random steps of this kind, searched with one potential, a second search with twice the tries found a path more than 0.1 eV lower, or one with no barrier, in 16, where barriers averaged 0.9 eV. Three slower ones hadn't ended, and neither search can find a mechanism that wasn't among its routes.", "In our DFT code, a finer k-mesh moved barriers and reaction energies by under 0.01 eV on average (under 1%), and by 0.17 eV at most.", "Energies are electronic ones, extrapolated to no smearing, with no zero-point, thermal or entropy terms and no spin–orbit coupling. They hold for this slab and coverage, and the slab's size wasn't varied for this case."], "doubts": ["Some of these results are doubtful; see the notes after them."], "reacting_bonds": {"site_and_mechanism": "in place of an OH bonded to three Y, with the molecule's hydrogen going straight to the OH", "bonds_to_form": ["H141–O132", "Y102–O139"], "bonds_to_break": ["O139–H141"], "bonds_free_to_break_or_stay": ["Y102–O132", "Y111–O132", "Y116–O132"]}, "outcome": "One saddle was found on the path. The path's largest rise is from the path's start to the products apart.", "values": [{"quantity": "barrier", "definition": "The energy of the saddle less that of the path's start.", "eV": {"r²SCAN+rVV10": 0.41, "HSE06-D3(BJ)": 0.47, "rev-vdW-DF2": 0.4, "RPBE": 0.47}, "agreement": "The slab's 3 methods with dispersion span 0.07 eV, or 17% of r²SCAN+rVV10's value.", "zero_point_term_to_add_eV": {"r²SCAN+rVV10": -0.05}}, {"quantity": "saddle's energy from the gas", "definition": "The energy of the saddle less that of the reactants apart. It's negative where the saddle lies below the gas's level.", "eV": {"r²SCAN+rVV10": -1.11, "HSE06-D3(BJ)": -1.02, "rev-vdW-DF2": -1.0, "RPBE": -0.37}, "agreement": "The slab's 3 methods with dispersion agree on the sign, and span 0.11 eV, or 10% of r²SCAN+rVV10's value. RPBE, without dispersion, has the same sign as r²SCAN+rVV10."}, {"quantity": "reverse barrier", "definition": "The energy of the saddle less that of the path's end.", "eV": {"r²SCAN+rVV10": 0.08, "HSE06-D3(BJ)": 0.08, "rev-vdW-DF2": 0.09, "RPBE": 0.1}, "agreement": "The slab's 3 methods with dispersion span 0.01 eV.", "zero_point_term_to_add_eV": {"r²SCAN+rVV10": -0.03}}, {"quantity": "largest rise", "definition": "Each method's own largest rise from one state to a later one, between the reactants and the products, among the states that it calculated. In r²SCAN+rVV10 it's from the path's start to the products apart.", "eV": {"r²SCAN+rVV10": 1.11, "HSE06-D3(BJ)": 1.14, "rev-vdW-DF2": 1.02, "RPBE": 0.69}, "agreement": "The slab's 3 methods with dispersion span 0.12 eV, or 11% of r²SCAN+rVV10's value.", "zero_point_term_to_add_eV": {"r²SCAN+rVV10": -0.09}}, {"quantity": "adsorption energy", "definition": "The energy of the path's start less that of the reactants apart. It's negative where the gas binds, before it reacts. Only places near the reacting sites were searched.", "eV": {"r²SCAN+rVV10": -1.52, "HSE06-D3(BJ)": -1.49, "rev-vdW-DF2": -1.4, "RPBE": -0.84}, "agreement": "The slab's 3 methods with dispersion agree on the sign, and span 0.12 eV, or 8% of r²SCAN+rVV10's value. RPBE, without dispersion, has the same sign as r²SCAN+rVV10."}, {"quantity": "reaction energy", "definition": "The energy of the products apart less that of the reactants apart. It's negative where the step releases energy. The surface after was relaxed from this path's end, and may not be in its lowest form.", "eV": {"r²SCAN+rVV10": -0.41, "HSE06-D3(BJ)": -0.35, "rev-vdW-DF2": -0.38, "RPBE": -0.16}, "agreement": "The slab's 3 methods with dispersion agree on the sign, and span 0.06 eV, or 15% of r²SCAN+rVV10's value. RPBE, without dispersion, has the same sign as r²SCAN+rVV10."}, {"quantity": "reaction energy before anything leaves", "definition": "The energy of the path's end less that of the reactants apart.", "eV": {"r²SCAN+rVV10": -1.19, "HSE06-D3(BJ)": -1.1, "rev-vdW-DF2": -1.09, "RPBE": -0.47}, "agreement": "The slab's 3 methods with dispersion agree on the sign, and span 0.10 eV, or 8% of r²SCAN+rVV10's value. RPBE, without dispersion, has the same sign as r²SCAN+rVV10."}, {"quantity": "desorption energy of what leaves", "definition": "The energy of the products apart less that of the path's end. It includes the surface's relaxation afterwards, and no barrier to it was searched for.", "eV": {"r²SCAN+rVV10": 0.78, "HSE06-D3(BJ)": 0.75, "rev-vdW-DF2": 0.71, "RPBE": 0.31}, "agreement": "The slab's 3 methods with dispersion agree on the sign, and span 0.07 eV, or 9% of r²SCAN+rVV10's value. RPBE, without dispersion, has the same sign as r²SCAN+rVV10.", "zero_point_term_to_add_eV": {"r²SCAN+rVV10": -0.06}}], "rate_constants": {"about": "log₁₀ of rates in s⁻¹ over one saddle at one site, by harmonic transition-state theory. Each takes its method's energies, and r²SCAN+rVV10's quantum vibrations of the atoms that the zero-point terms cover, with those under 50 cm⁻¹ raised to that. The spread is that of the methods with dispersion. It isn't the whole error, since tunnelling, other paths, anharmonic motion and the other atoms' entropy are left out. None is given where a barrier is too low for the theory, or from a molecule that the method binds by under 3kT. They haven't been checked against measurements, and aren't rates of growth or etching.", "tables": [{"of": "From the path's start over the saddle. The molecule can desorb instead, so this doesn't rank gases by how readily they react. The products lie above this saddle, so the whole step can be far slower.", "rates": [{"celsius": 100, "log10_per_second": {"r²SCAN+rVV10": 7.9, "HSE06-D3(BJ)": 7.2, "rev-vdW-DF2": 8.1, "RPBE": 7.1}, "spread_in_decades": 0.9}, {"celsius": 200, "log10_per_second": {"r²SCAN+rVV10": 9.0, "HSE06-D3(BJ)": 8.4, "rev-vdW-DF2": 9.1, "RPBE": 8.4}, "spread_in_decades": 0.7}, {"celsius": 300, "log10_per_second": {"r²SCAN+rVV10": 9.7, "HSE06-D3(BJ)": 9.2, "rev-vdW-DF2": 9.8, "RPBE": 9.2}, "spread_in_decades": 0.6}, {"celsius": 400, "log10_per_second": {"r²SCAN+rVV10": 10.2, "HSE06-D3(BJ)": 9.8, "rev-vdW-DF2": 10.2, "RPBE": 9.7}, "spread_in_decades": 0.4}]}, {"of": "Backwards from the path's end over the saddle. The molecule can desorb instead, so this doesn't rank gases by how readily they react.", "rates": [{"celsius": 100, "log10_per_second": {"r²SCAN+rVV10": 11.5, "HSE06-D3(BJ)": 11.6, "rev-vdW-DF2": 11.4, "RPBE": 11.3}, "spread_in_decades": 0.2}, {"celsius": 200, "log10_per_second": {"r²SCAN+rVV10": 11.6, "HSE06-D3(BJ)": 11.7, "rev-vdW-DF2": 11.6, "RPBE": 11.5}, "spread_in_decades": 0.1}, {"celsius": 300, "log10_per_second": {"r²SCAN+rVV10": 11.7, "HSE06-D3(BJ)": 11.8, "rev-vdW-DF2": 11.7, "RPBE": 11.6}, "spread_in_decades": 0.1}, {"celsius": 400, "log10_per_second": {"r²SCAN+rVV10": 11.8, "HSE06-D3(BJ)": 11.8, "rev-vdW-DF2": 11.8, "RPBE": 11.7}, "spread_in_decades": 0.0}]}]}, "notes": ["A separate search over sites and conformers found no product of this equation alone that lies more than 0.05 eV below this path's.", "HSE06-D3(BJ)'s exact exchange is on VASP's coarser grid (PRECFOCK = Fast). "], "states": {"about": "All of these are r²SCAN+rVV10's, unless a key names another method. An atom's number is its place in the cell, and a bonded neighbour is any atom within about 1.3 times the sum of the covalent radii, which at a saddle can be a mere contact. Energies count from the surface before the step, with any arriving gas far away. An imaginary wavenumber is from DFT's curvature along a direction that the optimiser's model gave, so its size is roughly a lower limit. Stiff vibrations are the harmonic ones above 1300 cm⁻¹, of the atoms around the reacting bonds alone. A slab's gap and edges are those of the whole thin slab at its k-points, surface states and underside included, so they aren't the material's own. Where a molecule has no bound empty level, its LUMO is a state of its box. The dipole is the whole cell's, and is positive where its positive end is on top. Bader's charges are from VASP's smooth valence density, in basins that critic2 found, and in tests lay up to 0.23 e from those of our DFT code (about 6% of Si's, and 10% of H's). ", "in_order": [{"state": "the surface before the step", "is": "a minimum", "lengths_Å": {"Y102–O132": 2.79, "Y111–O132": 2.51, "Y116–O132": 2.41}, "stiff_vibrations_per_cm": [3815], "bonded_neighbours_Å": {"Y102": "O101 2.23, O123 2.25, O79 2.26, O95 2.26, O99 2.28, O132 2.79", "Y111": "O122 2.22, O85 2.27, O96 2.31, O119 2.31, O101 2.33, O132 2.51", "Y116": "O96 2.15, O125 2.23, O95 2.23, O90 2.35, O132 2.41, O129 2.47", "O132": "H138 0.96, Y116 2.41, Y111 2.51, Y102 2.79"}, "bader_charges_e": {"Y102": 2.2, "Y111": 2.23, "Y116": 2.23, "O132": -1.43}, "gap_eV": {"r²SCAN+rVV10": 3.86, "HSE06-D3(BJ)": 4.64}, "band_edges_from_the_vacuum_eV": {"r²SCAN+rVV10": {"highest_filled": -5.14, "lowest_empty": -1.28}, "HSE06-D3(BJ)": {"highest_filled": -5.83, "lowest_empty": -1.19}}, "dipole_e_Å": 0.02}, {"state": "the arriving gas", "is": "a molecule of H₂O₂", "lengths_Å": {"O139–H141": 0.97}, "stiff_vibrations_per_cm": [1383, 3729], "bonded_neighbours_Å": {"O139": "H141 0.97, O140 1.45", "H141": "O139 0.97"}, "bader_charges_e": {"O139": -0.61, "H141": 0.61}, "homo_lumo_gap_eV": {"r²SCAN+rVV10": 5.93, "HSE06-D3(BJ)": 7.35}}, {"state": "the path's start", "is": "a minimum", "energy_eV": -1.52, "lengths_Å": {"H141–O132": 1.53, "Y102–O139": 2.42, "O139–H141": 1.03, "Y102–O132": 3.62, "Y111–O132": 2.49, "Y116–O132": 2.43}, "stiff_vibrations_per_cm": [1500, 2615, 3797], "bonded_neighbours_Å": {"Y102": "O99 2.21, O101 2.23, O79 2.27, O95 2.28, O123 2.30, O139 2.42", "Y111": "O122 2.22, O119 2.28, O85 2.28, O96 2.32, O101 2.34, O132 2.49", "Y116": "O96 2.15, O125 2.22, O95 2.26, O90 2.34, O132 2.43, O129 2.47", "O132": "H138 0.96, Y116 2.43, Y111 2.49", "O139": "H141 1.03, O140 1.47, Y102 2.42", "H141": "O139 1.03"}, "bader_charges_e": {"Y102": 2.2, "Y111": 2.23, "Y116": 2.23, "O132": -1.38, "O139": -0.77, "H141": 0.67, "sum over the atoms from the gas": -0.12}, "gap_eV": {"r²SCAN+rVV10": 3.92, "HSE06-D3(BJ)": 4.7}, "dipole_e_Å": -0.39}, {"state": "the saddle", "is": "a saddle", "energy_eV": -1.11, "lengths_Å": {"H141–O132": 1.09, "Y102–O139": 2.35, "O139–H141": 1.35, "Y102–O132": 4.03, "Y111–O132": 2.46, "Y116–O132": 2.98}, "angles_deg": {"O139–H141–O132": 156, "Y102–O132–H141": 43, "Y111–O132–H141": 115, "Y116–O132–H141": 76, "H141–O139–Y102": 126, "O132–Y102–O139": 32}, "stiff_vibrations_per_cm": [1557, 1842, 3825], "bonded_neighbours_Å": {"Y102": "O101 2.24, O99 2.26, O79 2.28, O123 2.29, O95 2.30, O139 2.35", "Y111": "O122 2.19, O85 2.27, O119 2.27, O96 2.32, O101 2.34, O132 2.46", "Y116": "O96 2.16, O125 2.23, O95 2.24, O90 2.29, O129 2.42", "O132": "H138 0.96, H141 1.09, Y111 2.46", "O139": "O140 1.47, Y102 2.35", "H141": "O132 1.09"}, "bader_charges_e": {"Y102": 2.2, "Y111": 2.23, "Y116": 2.22, "O132": -1.38, "O139": -0.74, "H141": 0.66}, "gap_eV": {"r²SCAN+rVV10": 3.51, "HSE06-D3(BJ)": 4.49}, "dipole_e_Å": -0.26}, {"state": "the path's end", "is": "a minimum", "energy_eV": -1.19, "lengths_Å": {"H141–O132": 1.04, "Y102–O139": 2.5, "O139–H141": 1.48, "Y102–O132": 4.09, "Y111–O132": 2.39, "Y116–O132": 3.61}, "stiff_vibrations_per_cm": [1646, 2486, 3854], "bonded_neighbours_Å": {"Y102": "O101 2.23, O79 2.27, O123 2.27, O99 2.28, O95 2.29, O139 2.50", "Y111": "O122 2.18, O119 2.28, O85 2.28, O96 2.31, O101 2.35, O132 2.39", "Y116": "O96 2.18, O95 2.22, O125 2.25, O90 2.30, O129 2.41, O139 2.53", "O132": "H138 0.96, H141 1.04, Y111 2.39", "O139": "O140 1.48, Y102 2.50, Y116 2.53", "H141": "O132 1.04"}, "bader_charges_e": {"Y102": 2.2, "Y111": 2.23, "Y116": 2.22, "O132": -1.39, "O139": -0.75, "H141": 0.68}, "gap_eV": {"r²SCAN+rVV10": 3.71, "HSE06-D3(BJ)": 4.65}, "dipole_e_Å": -0.22, "other_bonds_since_the_reactants": "Y116–O139 formed"}, {"state": "the surface after the step", "is": "a minimum", "lengths_Å": {"Y102–O139": 2.49}, "bonded_neighbours_Å": {"Y102": "O101 2.25, O123 2.26, O79 2.27, O95 2.27, O99 2.28, O139 2.49", "Y111": "O122 2.20, O85 2.27, O119 2.32, O96 2.32, O101 2.35, O139 2.42", "Y116": "O96 2.16, O125 2.22, O95 2.23, O90 2.27, O140 2.43, O129 2.46", "O139": "O140 1.50, Y111 2.42, Y102 2.49"}, "bader_charges_e": {"Y102": 2.2, "Y111": 2.23, "Y116": 2.23, "O139": -0.69}, "gap_eV": {"r²SCAN+rVV10": 3.88, "HSE06-D3(BJ)": 4.66}, "band_edges_from_the_vacuum_eV": {"r²SCAN+rVV10": {"highest_filled": -5.13, "lowest_empty": -1.25}, "HSE06-D3(BJ)": {"highest_filled": -5.81, "lowest_empty": -1.15}}, "dipole_e_Å": 0.03, "other_bonds_since_the_reactants": "Y111–O139 and Y116–O140 formed"}, {"state": "the leaving gas", "is": "a molecule of H₂O", "lengths_Å": {"H141–O132": 0.96}, "stiff_vibrations_per_cm": [1636, 3785, 3888], "bonded_neighbours_Å": {"O132": "H138 0.96, H141 0.96", "H141": "O132 0.96"}, "bader_charges_e": {"O132": -1.24, "H141": 0.62}, "homo_lumo_gap_eV": {"r²SCAN+rVV10": 7.19, "HSE06-D3(BJ)": 7.96}}]}, "structures": {"about": "Positions in Å of the reacting groups and the atoms that hold them, with the vacuum along +z. The slab is periodic in its plane, so two bonded atoms may be printed a cell apart. The minima and saddles are r²SCAN+rVV10's.", "the path's start": "O79 -1.72 9.90 11.87; O85 -3.66 6.18 12.18; O90 -7.35 10.98 13.36; O95 -3.99 10.61 13.61; O96 -5.51 7.85 13.55; O99 0.25 10.71 13.82; O101 -1.91 7.84 13.92; Y102 -1.84 10.06 14.12; Y111 -3.79 6.55 14.43; Y116 -5.82 9.70 14.59; O119 -5.61 5.25 14.92; O122 -2.09 5.19 14.86; O123 -1.92 12.21 14.92; O125 -7.71 8.66 15.10; O129 -5.71 11.97 15.56; O132 -4.40 8.36 16.03; H138 -4.74 8.06 16.89; O139 -2.28 9.70 16.47; O140 -2.71 10.97 17.07; H141 -3.16 9.17 16.41; H142 -2.36 11.60 16.34", "the saddle": "O79 -1.73 9.89 11.89; O85 -3.66 6.16 12.18; O90 -7.33 10.97 13.36; O95 -4.05 10.66 13.51; O96 -5.42 7.85 13.63; O99 0.21 10.67 13.85; O101 -1.94 7.81 13.94; Y102 -1.93 10.04 14.15; Y111 -3.77 6.44 14.43; Y116 -5.81 9.76 14.57; O119 -5.61 5.20 14.90; O122 -2.06 5.15 14.88; O123 -1.94 12.20 14.93; O125 -7.69 8.68 15.08; O129 -5.72 11.98 15.55; O132 -4.46 7.80 16.36; H138 -4.64 7.41 17.22; O139 -3.22 9.82 16.11; O140 -3.31 11.04 16.92; H141 -3.89 8.72 16.49; H142 -2.70 11.62 16.38", "the path's end": "O79 -1.75 9.88 11.90; O85 -3.65 6.15 12.18; O90 -7.34 10.99 13.35; O95 -4.07 10.68 13.46; O96 -5.37 7.84 13.72; O99 0.18 10.65 13.86; O101 -1.93 7.79 13.94; Y102 -1.99 10.01 14.15; Y111 -3.74 6.38 14.44; Y116 -5.79 9.81 14.57; O119 -5.62 5.17 14.89; O122 -2.02 5.12 14.90; O123 -1.98 12.13 14.98; O125 -7.67 8.70 15.09; O129 -5.72 12.02 15.53; O132 -3.99 7.41 16.59; H138 -3.82 7.05 17.46; O139 -3.68 9.77 15.97; O140 -3.49 10.91 16.89; H141 -3.79 8.43 16.58; H142 -2.84 11.46 16.36"}, "notes_on_the_results": {"doubts": ["The old group bridged, but at the path's end O139 has no bond to Y111. The new group takes that place only once the old one has gone, as the reaction energy includes.", "Another proposed path, which might be lower, came to nothing in DFT. It reacted in another way first."]}, "run_times": ["search for the step's paths with the learned potential PET-MAD and D3(BJ) (142 atoms): 6,837 s on 16 vCPUs (AMD EPYC).", "first guesses at the step's saddles with the learned potential PET-MAD and D3(BJ) (142 atoms): 625 s on 16 vCPUs (AMD EPYC).", "searches for saddles and their ends with a learned potential, and not DFT, 3 runs (142 atoms): 48 to 313 s each on one shared H100.", "turning groups about their bonds, with no energies: 3 s on 4 vCPUs (AMD EPYC).", "relaxations with a learned potential, and not DFT, 2 runs (139 to 142 atoms): 45 to 54 s each on one shared H100.", "checks of the proposed structures with the learned potential PET-MAD and D3(BJ), 2 runs (142 atoms): 36 to 325 s each on 8 vCPUs (AMD EPYC).", "r²SCAN+rVV10 relaxation in VASP, with the learned potential PET-MAD choosing the steps, 11 runs (138 to 142 atoms): 730 to 3,113 s each on 32 vCPUs (AMD EPYC, Intel Xeon).", "r²SCAN+rVV10 single point in VASP, after a rough start in RPBE, 14 runs (138 to 142 atoms): 538 to 1,596 s each on 32 vCPUs (AMD EPYC, Intel Xeon).", "r²SCAN+rVV10 relaxation of a molecule in VASP, with the learned potential PET-MAD choosing the steps, 2 runs (3 to 4 atoms): 109 to 191 s each on 8 vCPUs (Intel Xeon).", "r²SCAN+rVV10 single point of a molecule in VASP, after a rough start in RPBE, 2 runs (3 to 4 atoms): 70 to 128 s each on 8 vCPUs (AMD EPYC, Intel Xeon).", "r²SCAN+rVV10 search for saddles and their ends in VASP, with the learned potential PET-MAD choosing the steps (142 atoms): 63,839 s on 32 vCPUs (Intel Xeon).", "search for the lowest product with the learned potential PET-MAD and D3(BJ) (142 atoms): 702 s on 16 vCPUs (Intel Xeon).", "rev-vdW-DF2 single point of a molecule in VASP, after a rough start in RPBE, 2 runs (3 to 4 atoms): 38 s each on 8 vCPUs (Intel Xeon).", "RPBE single point of a molecule in VASP, after a rough start in RPBE, 2 runs (3 to 4 atoms): 16 to 17 s each on 8 vCPUs (Intel Xeon).", "HSE06-D3(BJ) single point of a molecule in VASP, after a rough start in RPBE, 2 runs (3 to 4 atoms): 25 to 27 s each on 8 vCPUs (Intel Xeon).", "rev-vdW-DF2 single point in VASP, after a rough start in RPBE, 5 runs (138 to 142 atoms): 553 to 831 s each on 16 vCPUs (AMD EPYC, Intel Xeon).", "RPBE single point in VASP, after a rough start in RPBE, 5 runs (138 to 142 atoms): 365 to 616 s each on 16 vCPUs (AMD EPYC, Intel Xeon).", "HSE06-D3(BJ) single point in VASP, after a rough start in RPBE, 5 runs (138 to 142 atoms): 1,377 to 2,145 s each on 32 vCPUs (AMD EPYC, Intel Xeon).", "r²SCAN+rVV10 force constants by finite differences in VASP, 5 runs (138 to 142 atoms): 16,425 to 38,772 s each on 32 vCPUs (AMD EPYC, Intel Xeon).", "r²SCAN+rVV10 force constants by finite differences in VASP, 2 runs (3 to 4 atoms): 384 to 388 s each on 8 vCPUs (Intel Xeon)."]}